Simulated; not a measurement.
{"formula": "La2ScAlS6", "space_group": "P2_1/c", "property": "effective masses", "method": {"name": "r²SCAN without spin–orbit coupling or phonons, as the bare bands' conductivity masses, averaged over each edge's carriers at 300 K", "program": "The DFT code and BoltzTraP2 26.3.1", "known_error": "In our tests against HSE06 with spin–orbit coupling, r²SCAN's mean masses were 8% off for the electrons of 12 semiconductors and 13% off for the holes of nine, which were mostly too light."}, "notes": ["A carrier's mass is the harmonic mean over directions.", "The distance to the next band is the least at one k-point, among the states within 0.1 eV of the edge.", "The remaining notes are on the crystal's structure and ground state.", "The gap in r²SCAN is typically 20 to 30% too narrow, by our tests."], "values": {"electron_mass_mₑ": 1.2, "electron_masses_by_direction_mₑ": {"at 2° from the normal to the ab plane": 0.9, "along b": 1.2, "at 2° from a": 2.0}, "electron_density_of_states_mass_mₑ": 1.9, "effective_density_of_conduction_states_at_300_K_per_cm3": 6.5e+19, "conduction_bottom_at": "Γ", "distance_to_the_next_conduction_band_eV": 0.0, "hole_mass_mₑ": 0.75, "hole_masses_by_direction_mₑ": {"at 11° from c": 0.41, "along b": 1.1, "at 11° from the normal to the bc plane": 1.7}, "hole_density_of_states_mass_mₑ": 0.83, "effective_density_of_valence_states_at_300_K_per_cm3": 1.9e+19, "valence_top_at": "Γ", "distance_to_the_next_valence_band_eV": 0.04}, "structure": {"cell": {"a": 6.523, "b": 7.056, "c": 11.451, "beta": 124.4}, "sites": [["La", "4e", 0.282, 0.0912, 0.752], ["Sc", "2a", 0, 0, 0], ["Al", "2d", 0.5, 0, 0.5], ["S", "4e", 0.1547, 0.0204, 0.2585], ["S", "4e", 0.2449, 0.6839, 0.0508], ["S", "4e", 0.3709, 0.1977, 0.052]], "relaxed_in": "r²SCAN", "starting_structure": "a calculated one from the Alexandria database"}, "ground_state": {"method": "r²SCAN", "program": "dft", "energy_above_hull_meV_per_atom": 28, "magnetic_order": "none"}, "run_times": {"this_property": ["r²SCAN single point with band energies, 6 runs (20 atoms, 24 k-points): from 20 s (bands at 81 k-points) to 59 s (bands at 320 k-points) on 16 vCPUs (AMD EPYC), summing to 3.3 min.", "BoltzTraP2, band interpolation and Boltzmann transport (20 atoms, 8 bands, 620 irreducible k-points): 16 s on 4 vCPUs (Intel Xeon).", "Together these used 54 vCPU-minutes."]}}